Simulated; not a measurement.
{"material": "amorphous SiO₂/largely crystalline HfO₂ with an oxide layer of 50% Dy and 50% Y", "family": "dipole layers between amorphous silica and largely crystalline hafnia", "design": {"dopant": "Dy", "codopant": "Y", "share": 50}, "added_cations_1e14_per_cm2": {"Dy": 3.63, "Y": 3.63}, "method": "Learned potentials made this structure. NEP89 quenched the two films, and PET-MAD relaxed them, and then, with every mass set to 25 u, melted the middle of the stack at 5000 K, held it at 3200 K for 4.5 ps, cooled it to 1400 K in 9 ps and then to 100 K, and relaxed it. r²SCAN in our DFT code at 500 eV (PAW, Γ point, dipole correction) then relaxed it for up to 12 steps, towards 0.12 eV/Å. Atoms tagged 0 stayed where the potentials put them, and those tagged 2 moved as one body. The undoped stacks' and crystalline oxides' values were calculated beforehand in our DFT code, with the same PAW files. A threshold shift is the vacuum step of a blank, which is the same stack with a layer of HfO₂, less this stack's. The learned potential is poor for open 4f shells, so it melted Y in place of Dy, and only the DFT relaxation tells the two apart. There Dy is trivalent, with its 4f electrons held in the core, so their levels are left out of the gap.", "check_against_measurements": "This method missed its check: for six elements, differences between mean shifts were 0.32 V off, where 0.25 was allowed and predicting no change gives 0.44. That supports a large change's direction, and not its size. The other quantities are unchecked. Measured with Dy alone, in other stacks: about −0.25 V from a 1 nm cap, of which an unknown share reached the interface (Van Elshocht et al., Journal of Vacuum Science and Technology B 27, 209, 2009). Measured with Y alone, in other stacks: −0.14 V for 0.1 nm of its oxide, and −0.22 V for 0.7 nm (Zheng et al., IEEE Transactions on Electron Devices, 2022).", "limits": "There is no silicon channel, gate metal or fixed charge, and the layer was put at the interface by hand. The potentials have no explicit long-range electrostatics. PET-MAD's energies favour large dipoles more than r²SCAN's do, so it probably exaggerates differences between layers. The slab's free faces can set its gap. The melt's height is fixed by an assumed volume for each oxide, which the added thickness mostly repeats.", "note": "This is one small glass. Its step scatters from glass to glass by 0.6 to 1.2 V, depending on the layer, so only the mean of many is a prediction. A state's shares are as our DFT code divides it among the atoms, and another division would give other shares.", "caution": "Some of these results are doubtful; see the notes after them.", "zero_of_the_shifts": "The blank only adds HfO₂ to HfO₂, which should shift nothing, yet its vacuum step lies 0.26 ± 0.05 V from that of the stack with no layer, for an unknown cause. So the zero of these shifts is unsure by about that much, and those from the blank were mostly more negative than the measured ones.", "threshold_shift_of_all_cells_V": {"mean": -0.301, "standard_error": 0.07, "cells": 128, "mean_from_the_stack_with_no_layer": -0.036}, "r2SCAN": {"vacuum_step_hafnia_less_silica_eV": -1.213, "slab_gap_eV": 3.582, "highest_filled_state_shares": {"O": 0.95, "Si": 0.01, "Hf": 0.03, "Dy": 0.01, "Y": 0.0}, "lowest_empty_state_shares": {"O": 0.43, "Si": 0.0, "Hf": 0.56, "Dy": 0.01, "Y": 0.0}, "threshold_shift_V": -0.202, "largest_force_left_eV_per_angstrom": 0.09, "dopants": {"Dy": {"effective_coordination_number": 5.97, "oxygen_bond_angstrom": 2.295, "share_of_its_oxygens_on_Si": 0.27, "share_of_its_oxygens_on_Hf": 0.82}, "Y": {"effective_coordination_number": 5.0, "oxygen_bond_angstrom": 2.262, "share_of_its_oxygens_on_Si": 0.68, "share_of_its_oxygens_on_Hf": 0.37}}, "Si_O_Si_bridges": 41, "oxygens_on_one_Si": 14, "O_O_bonds": 0}, "structure_from_the_learned_potentials": {"cell_angstrom": [10.5, 10.5, 29.0], "elements": "O O O O O Si Si O Si Si Si O Si Si O O O Si O Si Si O O Si Si Si O O O O O Si O O O O O O O O Si O O O Si O O O O O O O O Si O O O Si Si O Si Si Si O Si O Si O O O O O Hf O O O Hf O Hf O O O O O O O Hf O O O Hf Hf O O O O Hf O O O O O O Hf Hf O Hf O Hf O O Hf O O Hf Hf O O Hf O Hf O Hf O Hf O Hf O O Hf O Hf O O Hf O O O O O O O Hf Hf Dy O Dy Y O Dy O O O Y Y O Y O O Dy O O O O", "tags": "10101100000011110010110100110001001100111010000101011100101101001011011021122222121211221221222121211111111222211122211221121112221212122121121111111111111111111111", "positions_angstrom": [[9.711, 7.624, 10.207], [6.463, 9.793, 5.185], [8.118, 6.669, 12.004], [7.145, 3.904, 5.566], [2.771, 6.257, 12.661], [9.35, 0.886, 8.956], [5.062, 9.721, 6.023], [4.737, 3.018, 6.109], [2.286, 0.317, 6.102], [1.471, 7.931, 7.371], [6.609, 5.971, 8.458], [3.157, 4.156, 7.839], [1.659, 5.269, 11.897], [9.382, 6.318, 11.105], [1.335, 8.257, 8.955], [6.3, 4.43, 19.472], [5.326, 6.929, 8.083], [5.747, 4.28, 6.3], [7.583, 2.554, 18.286], [3.699, 2.698, 7.298], [0.356, 8.785, 10.134], [5.822, 2.208, 13.447], [3.79, 0.089, 5.466], [4.143, 5.868, 13.527], [8.681, 3.822, 6.133], [6.807, 9.943, 8.452], [10.022, 10.184, 9.829], [4.872, 8.928, 12.027], [4.597, 8.189, 5.913], [6.177, 4.528, 7.851], [0.676, 4.201, 8.477], [4.326, 2.259, 10.097], [8.748, 3.639, 7.753], [8.982, 10.395, 5.246], [0.241, 6.176, 12.12], [6.618, 5.684, 10.055], [1.889, 9.407, 6.814], [8.011, 6.479, 7.737], [9.692, 2.302, 9.7], [4.877, 0.895, 10.87], [2.168, 4.084, 9.186], [4.516, 2.015, 8.517], [5.286, 5.715, 12.331], [9.978, 0.842, 7.462], [9.97, 1.032, 5.846], [5.452, 10.163, 7.562], [8.366, 7.775, 5.423], [2.723, 2.76, 10.052], [2.732, 6.909, 7.119], [1.167, 9.021, 11.502], [0.962, 0.732, 5.238], [1.835, 2.351, 15.461], [5.12, 3.559, 10.677], [1.643, 0.888, 14.676], [9.45, 2.54, 5.486], [2.49, 1.681, 6.976], [4.692, 7.209, 14.271], [7.912, 9.303, 5.764], [5.775, 10.018, 11.237], [6.288, 9.314, 9.835], [9.066, 6.73, 6.477], [6.071, 4.73, 11.269], [4.341, 6.862, 6.774], [4.889, 5.607, 5.869], [7.238, 2.942, 13.378], [9.337, 5.275, 5.796], [9.706, 3.807, 9.062], [7.721, 0.737, 8.912], [0.046, 7.358, 6.807], [2.132, 5.266, 10.322], [9.343, 4.942, 10.187], [7.828, 9.237, 7.397], [9.502, 9.466, 22.275], [9.489, 0.558, 17.744], [3.646, 3.459, 17.135], [0.114, 0.716, 21.996], [6.833, 7.716, 23.366], [5.682, 2.466, 23.806], [4.242, 2.464, 22.286], [2.874, 9.458, 23.748], [9.431, 9.587, 20.178], [0.429, 5.966, 23.811], [9.158, 5.44, 14.481], [5.682, 5.969, 23.806], [8.74, 7.893, 18.218], [5.834, 2.047, 16.375], [6.834, 4.217, 23.371], [2.872, 5.961, 23.759], [3.765, 9.501, 20.042], [0.115, 4.214, 21.999], [9.499, 2.466, 22.278], [1.812, 9.689, 19.996], [2.836, 0.714, 21.801], [5.362, 4.214, 21.99], [2.873, 2.456, 23.764], [1.642, 0.647, 18.775], [9.5, 5.966, 22.274], [4.995, 1.5, 19.027], [0.43, 2.463, 23.815], [7.214, 7.244, 15.593], [7.123, 10.453, 17.648], [9.238, 2.426, 20.151], [9.161, 8.44, 14.038], [0.613, 1.548, 17.263], [10.344, 6.554, 18.347], [6.0, 5.023, 16.793], [7.848, 1.666, 16.414], [5.363, 7.712, 21.98], [4.245, 5.962, 22.285], [2.839, 7.702, 21.8], [8.121, 2.47, 23.743], [7.592, 8.023, 19.768], [6.789, 9.825, 20.071], [1.058, 5.028, 17.917], [1.582, 7.711, 23.385], [1.58, 4.211, 23.391], [8.09, 4.216, 21.786], [9.25, 5.995, 20.09], [5.447, 3.189, 18.051], [8.089, 0.72, 21.786], [6.83, 0.717, 23.369], [1.095, 0.038, 16.011], [7.822, 5.254, 15.992], [8.121, 9.467, 23.736], [2.379, 4.866, 16.448], [1.248, 8.178, 18.804], [8.301, 0.648, 19.492], [2.837, 4.204, 21.807], [0.431, 9.464, 23.813], [4.246, 9.462, 22.277], [8.205, 0.23, 15.095], [1.582, 0.712, 23.387], [4.204, 9.238, 17.08], [0.118, 7.717, 21.991], [8.205, 4.154, 19.54], [5.682, 9.466, 23.799], [8.122, 5.97, 23.738], [9.75, 2.636, 16.234], [8.092, 7.714, 21.784], [3.132, 6.614, 16.782], [8.796, 5.132, 17.726], [5.36, 0.716, 21.984], [5.243, 10.048, 18.622], [0.058, 6.931, 14.397], [2.134, 8.572, 16.657], [7.213, 4.081, 12.199], [8.616, 8.94, 16.297], [9.079, 0.04, 13.097], [1.137, 5.214, 14.94], [10.392, 3.439, 14.117], [7.54, 3.46, 14.957], [3.898, 4.606, 14.493], [5.959, 7.812, 18.695], [4.299, 2.427, 14.924], [2.844, 8.868, 12.852], [0.47, 1.056, 13.623], [6.796, 7.779, 13.192], [7.111, 9.989, 12.2], [1.362, 3.856, 12.522], [5.234, 7.134, 16.724], [1.697, 8.173, 14.514], [8.642, 2.198, 13.063], [10.446, 7.418, 16.4], [3.067, 0.389, 14.127]]}, "structure_after_r2SCAN": {"cell_angstrom": [10.5, 10.5, 29.0], "elements": "O O O O O Si Si O Si Si Si O Si Si O O O Si O Si Si O O Si Si Si O O O O O Si O O O O O O O O Si O O O Si O O O O O O O O Si O O O Si Si O Si Si Si O Si O Si O O O O O Hf O O O Hf O Hf O O O O O O O Hf O O O Hf Hf O O O O Hf O O O O O O Hf Hf O Hf O Hf O O Hf O O Hf Hf O O Hf O Hf O Hf O Hf O Hf O O Hf O Hf O O Hf O O O O O O O Hf Hf Dy O Dy Y O Dy O O O Y Y O Y O O Dy O O O O", "tags": "10101100000011110010110100110001001100111010000101011100101101001011011021122222121211221221222121211111111222211122211221121112221212122121121111111111111111111111", "positions_angstrom": [[9.655, 7.622, 10.09], [6.463, 9.793, 5.185], [8.082, 6.695, 11.916], [7.145, 3.904, 5.566], [2.698, 6.289, 12.534], [9.333, 0.895, 8.947], [5.062, 9.721, 6.023], [4.737, 3.018, 6.109], [2.286, 0.317, 6.102], [1.471, 7.931, 7.371], [6.609, 5.971, 8.458], [3.157, 4.156, 7.839], [1.606, 5.285, 11.79], [9.325, 6.334, 11.009], [1.327, 8.281, 8.947], [6.015, 4.436, 19.218], [5.326, 6.929, 8.083], [5.747, 4.28, 6.3], [7.347, 2.593, 18.017], [3.699, 2.698, 7.298], [0.302, 8.78, 10.096], [5.688, 2.193, 13.224], [3.79, 0.089, 5.466], [4.045, 5.906, 13.414], [8.681, 3.822, 6.133], [6.807, 9.943, 8.452], [9.974, 10.185, 9.824], [4.787, 8.909, 11.927], [4.597, 8.189, 5.913], [6.177, 4.528, 7.851], [0.676, 4.201, 8.477], [4.266, 2.263, 10.081], [8.748, 3.639, 7.753], [8.982, 10.395, 5.246], [0.189, 6.184, 12.004], [6.576, 5.711, 10.039], [1.889, 9.407, 6.814], [8.011, 6.479, 7.737], [9.692, 2.302, 9.693], [4.796, 0.889, 10.826], [2.162, 4.078, 9.162], [4.516, 2.015, 8.517], [5.242, 5.748, 12.28], [9.978, 0.842, 7.462], [9.97, 1.032, 5.846], [5.452, 10.163, 7.562], [8.366, 7.775, 5.423], [2.664, 2.735, 10.014], [2.732, 6.909, 7.119], [1.06, 8.989, 11.489], [0.962, 0.732, 5.238], [1.652, 2.347, 15.258], [5.012, 3.6, 10.637], [1.485, 0.888, 14.483], [9.45, 2.54, 5.486], [2.49, 1.681, 6.976], [4.53, 7.273, 14.143], [7.912, 9.303, 5.764], [5.686, 10.019, 11.176], [6.257, 9.301, 9.806], [9.066, 6.73, 6.477], [5.993, 4.751, 11.212], [4.341, 6.862, 6.774], [4.889, 5.607, 5.869], [7.119, 2.897, 13.202], [9.337, 5.275, 5.796], [9.706, 3.8, 9.049], [7.703, 0.75, 8.905], [0.046, 7.358, 6.807], [2.149, 5.296, 10.244], [9.286, 4.947, 10.125], [7.828, 9.237, 7.397], [9.139, 9.533, 22.02], [9.247, 0.58, 17.505], [3.431, 3.45, 16.914], [-0.248, 0.784, 21.74], [6.47, 7.783, 23.111], [5.319, 2.533, 23.55], [3.879, 2.532, 22.03], [2.511, 9.525, 23.493], [9.117, 9.631, 19.921], [0.067, 6.034, 23.556], [9.021, 5.414, 14.301], [5.319, 6.037, 23.55], [8.513, 7.898, 17.97], [5.62, 2.031, 16.118], [6.471, 4.284, 23.116], [2.51, 6.028, 23.504], [3.475, 9.541, 19.792], [-0.248, 4.282, 21.744], [9.136, 2.534, 22.023], [1.522, 9.671, 19.794], [2.474, 0.782, 21.545], [4.999, 4.282, 21.734], [2.51, 2.524, 23.509], [1.361, 0.597, 18.547], [9.138, 6.034, 22.019], [4.757, 1.508, 18.771], [0.067, 2.531, 23.56], [7.062, 7.246, 15.379], [6.888, 10.464, 17.408], [8.925, 2.476, 19.916], [9.033, 8.448, 13.876], [0.388, 1.544, 17.03], [10.105, 6.558, 18.132], [5.809, 5.025, 16.535], [7.645, 1.662, 16.173], [5.0, 7.78, 21.725], [3.882, 6.03, 22.03], [2.477, 7.77, 21.544], [7.758, 2.537, 23.488], [7.358, 8.071, 19.506], [6.506, 9.864, 19.818], [0.843, 5.043, 17.726], [1.219, 7.779, 23.129], [1.217, 4.278, 23.136], [7.727, 4.283, 21.531], [8.928, 6.061, 19.854], [5.226, 3.183, 17.788], [7.727, 0.788, 21.531], [6.468, 0.784, 23.114], [0.873, 0.021, 15.776], [7.636, 5.246, 15.761], [7.758, 9.534, 23.481], [2.181, 4.877, 16.279], [0.999, 8.152, 18.607], [7.996, 0.699, 19.231], [2.474, 4.271, 21.552], [0.068, 9.531, 23.557], [3.884, 9.53, 22.022], [8.062, 0.241, 14.87], [1.219, 0.78, 23.132], [3.987, 9.247, 16.832], [-0.245, 7.784, 21.735], [7.916, 4.198, 19.298], [5.319, 9.533, 23.543], [7.759, 6.037, 23.483], [9.567, 2.645, 15.996], [7.729, 7.781, 21.528], [2.956, 6.613, 16.618], [8.579, 5.139, 17.501], [4.997, 0.784, 21.728], [4.988, 10.058, 18.385], [-0.094, 6.92, 14.218], [1.931, 8.559, 16.499], [7.153, 4.085, 12.083], [8.472, 8.964, 16.078], [9.012, 0.021, 12.901], [0.991, 5.211, 14.742], [10.264, 3.424, 13.914], [7.37, 3.43, 14.766], [3.782, 4.632, 14.342], [5.713, 7.832, 18.473], [4.127, 2.43, 14.67], [2.779, 8.854, 12.787], [0.37, 1.086, 13.38], [6.716, 7.807, 13.076], [7.007, 9.996, 12.138], [1.303, 3.855, 12.367], [5.053, 7.142, 16.508], [1.559, 8.129, 14.376], [8.521, 2.163, 12.882], [10.264, 7.415, 16.211], [2.922, 0.378, 13.977]]}, "notes_on_the_results": {"known_limit": "Where our DFT code holds a lanthanide's 4f shell in the core, it uses pslibrary's PAW files with an added f projector. That projector was set by agreement with VASP, so a repeat in VASP isn't wholly independent. "}, "run_times": ["melt and quench of 2 cells with the learned potential PET-MAD, 64 runs (164 atoms): 2,441 to 5,552 s each on 4 vCPUs (AMD EPYC, Intel Xeon).", "r²SCAN relaxation in our DFT code, 128 runs (164 atoms): 108 to 2,228 s each on 16 vCPUs (AMD EPYC, Intel Xeon).", "HSE06 single point in our DFT code, 4 runs (164 atoms): 458 to 1,429 s each on 16 vCPUs (AMD EPYC, Intel Xeon)."]}